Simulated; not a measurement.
{"formula": "Ca4TeSe3", "space_group": "P2/c", "property": "effective masses", "method": {"name": "r²SCAN+rVV10 without spin–orbit coupling or phonons, as the bare bands' conductivity masses, averaged over each edge's carriers at 300 K", "program": "The DFT code and BoltzTraP2 26.3.1", "known_error": "In our tests against HSE06 with spin–orbit coupling, r²SCAN's mean masses were 8% off for the electrons of 12 semiconductors and 13% off for the holes of nine, which were mostly too light."}, "notes": ["A carrier's mass is the harmonic mean over directions.", "The distance to the next band is the least at one k-point, among the states within 0.1 eV of the edge.", "Spin–orbit coupling on its heavy atoms can change the masses markedly.", "The remaining notes are on the crystal's structure and ground state.", "The gap in r²SCAN+rVV10 is typically 20 to 30% too narrow, by our tests.", "With spin–orbit coupling a gap in r²SCAN+rVV10 is usually too narrow, so it needn't be nearer the real one than the gap without."], "values": {"electron_mass_mₑ": 0.4, "electron_masses_by_direction_mₑ": {"at 5° from [101]": 0.39, "across that direction": 0.4}, "electron_density_of_states_mass_mₑ": 0.95, "effective_density_of_conduction_states_at_300_K_per_cm3": 2.3e+19, "conduction_bottom_at": "Γ", "distance_to_the_next_conduction_band_eV": 0.0, "hole_mass_mₑ": 0.67, "hole_masses_by_direction_mₑ": {"at 8° from the normal to the ab plane": 0.46, "at 8° from a": 0.86, "along b": 0.89}, "hole_density_of_states_mass_mₑ": 0.7, "effective_density_of_valence_states_at_300_K_per_cm3": 1.5e+19, "valence_top_at": "Γ", "distance_to_the_next_valence_band_eV": 0.0}, "structure": {"cell": {"a": 7.377, "b": 8.523, "c": 7.371, "beta": 109.51}, "sites": [["Ca", "4g", 0.2521, 0.1178, 0.0077], ["Ca", "4g", 0.2634, 0.3673, 0.4978], ["Te", "2e", 0, 0.6257, 0.25], ["Se", "2e", 0, 0.1231, 0.25], ["Se", "2f", 0.5, 0.3728, 0.25], ["Se", "2f", 0.5, 0.8769, 0.25]], "relaxed_in": "r²SCAN+rVV10", "starting_structure": "a calculated one from the Alexandria database"}, "ground_state": {"method": "r²SCAN+rVV10", "program": "dft", "energy_above_hull_meV_per_atom": 20, "magnetic_order": "none"}, "run_times": {"this_property": ["r²SCAN+rVV10 single point with band energies, 6 runs (16 atoms, 3×3×3 k-mesh): from 13 s (bands at 46 k-points) to 41 s (bands at 320 k-points) on 16 vCPUs (AMD EPYC), summing to 2.8 min.", "BoltzTraP2, band interpolation and Boltzmann transport (16 atoms, 6 bands, 793 irreducible k-points): 20 s on 4 vCPUs (AMD EPYC).", "Together these used 47 vCPU-minutes."]}}